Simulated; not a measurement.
{"formula": "MgHfZrCu", "space_group": "P4mm", "property": "electric field gradients and quadrupole couplings", "method": {"name": "r²SCAN", "program": "dft", "known_error": "In our tests on 74 crystals, 83 quadrupole couplings of various elements lay typically 10% from the measured ones, and within 25% four times in five, though small ones can be far off."}, "notes": ["The gradients are for atoms at rest. Vzz is the tensor's principal value of largest size. A coupling is the size of eQVzz/h, for the isotope's tabulated quadrupole moment Q (Stone, IAEA, INDC(NDS)-0833, 2021).", "Spin–orbit coupling is left out, which can move the gradients at and beside Hf. In our tests it moved some heavy elements' by next to nothing, and Bi's in Bi₂Se₃ by over half."], "caution": "Some of these results are doubtful; see the notes after them.", "structure": {"cell": {"a": 3.153, "c": 7.918}, "sites": [["Mg", "1a", 0, 0, 0], ["Hf", "1a", 0, 0, 0.415], ["Zr", "1b", 0.5, 0.5, 0.6857], ["Cu", "1b", 0.5, 0.5, 0.2056]], "relaxed_in": "r²SCAN", "starting_structure": "a calculated one from the Alexandria database"}, "values": {"sites": {"Mg": {"Vzz_1e21_V_per_m2": -0.82, "asymmetry": 0.0, "isotope": "25Mg", "quadrupole_coupling_size_MHz": 3.94, "highest_NQR_line_MHz": 1.18}, "Hf": {"Vzz_1e21_V_per_m2": -1.35, "asymmetry": 0.0, "isotope": "177Hf", "quadrupole_coupling_size_MHz": 110, "highest_NQR_line_MHz": 23.6}, "Zr": {"Vzz_1e21_V_per_m2": -0.06, "asymmetry": 0.0, "isotope": "91Zr", "quadrupole_coupling_size_MHz": 0.242, "highest_NQR_line_MHz": 0.073}, "Cu": {"Vzz_1e21_V_per_m2": -1.23, "asymmetry": 0.0, "Vzz_axis": "along c", "isotope": "63Cu", "quadrupole_coupling_size_MHz": 6.54, "highest_NQR_line_MHz": 3.27}}}, "ground_state": {"method": "r²SCAN", "program": "dft", "energy_above_hull_meV_per_atom": 14, "magnetic_order": "none"}, "notes_on_the_results": {"notes": ["By Löwdin's projections, Cu's d orbitals hold 9.73 electrons, and dxy + dx²−y² − (dxz + dyz)/2 − dz² is −0.02, with z along the axis of Vzz. These counts move charge from anions to cations, so they compare only between sites with like neighbours, and to about 0.03 electron. A positive imbalance makes Vzz more positive, but uneven p orbitals, which aren't counted, often outweigh it.", "At Mg, Hf and Zr, a coarser mesh of k-points may change the gradient by up to a quarter, or by 0.04 × 10²¹ V/m² where it is small."]}, "run_times": {"this_property": ["r²SCAN single point with electric field gradients (4 atoms, 12,500 k-points): 28 s on 16 vCPUs (AMD EPYC).", "r²SCAN single point with electric field gradients (4 atoms, 4,732 k-points): 44 s on 4 vCPUs (AMD EPYC).", "r²SCAN single point (4 atoms, 2,700 k-points): 33 s on 4 vCPUs (AMD EPYC).", "Together these used 13 vCPU-minutes."]}}